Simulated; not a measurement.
{"material": "Pm-3m BaZrO₃(110) on Pm-3m NiAl(110)", "what": "A dielectric film's permittivity, and the inverse capacitance of its ideal interface, calculated in r²SCAN+rVV10", "check_against_measurements": "The interface capacitance from this method failed its check against measurements, so it is only an ideal, abrupt interface's and shouldn't be taken for a real device's. On six measured capacitors it did worse than guessing, being about 60 m²/F too low for two of amorphous Al₂O₃, for which sapphire stood in, and from 7 too low to 9 too high for the others. The permittivities were far better than guessing, but also missed the bars that were set beforehand: the static one through a few crystals with soft modes, and the electronic one narrowly.", "cell": {"method": "Both lattices are from r²SCAN+rVV10 in VASP, and the electrode is strained to fit the film. This is the pair's smallest fit, whose faces needn't be those that would grow. The learned potential PET-MAD, with D3's dispersion, relaxed 32 placings and chose the endings and how the two lie. r²SCAN+rVV10 in our DFT code then relaxed the stack to 0.01 eV/Å, within any symmetry that it nearly had, and with the electrode's last 3 Å held where that potential left it. The DFT runs have no spin. It wasn't searched for unstable modes, and nothing tests whether the two would react.", "film": {"bulk_lattice_lengths_A": [4.195, 4.195, 4.195], "atoms": 40, "thickness_between_outer_atoms_A": 22.9, "plane_at_the_interface_before_relaxing": "1 O"}, "electrode": {"bulk_lattice_lengths_A": [2.857, 2.857, 2.857], "atoms": 20, "thickness_between_outer_atoms_A": 8.0, "plane_at_the_interface_before_relaxing": "2 Ni and 2 Al", "strain_in_the_plane": "+3.8% and +3.8%"}, "shortest_distance_across": "1.79 Å, from the electrode's Al to the film's O"}, "definitions": "The permittivity is along the film's normal. For a film of thickness t, 1/C per area is t/(ε ε₀) plus this one interface's inverse capacitance, and a capacitor's other interface adds its own. t counts from where the film would begin if all its atoms had the density of its middle, and each Å by which that plane is moved into the film adds 11.29/ε m²/F. A negative value only means that the film acts thinner than t. The added oxide thickness is the same quantity in Å of SiO₂. The electrode's imperfect screening is included. A small part of that, the Fermi level's rise within its bands, was worked out from its levels outside the program. Here t counts from 1.45 Å above the electrode's highest atom. Our DFT code's own output counts t from the input's dielectric_boundary, midway between the two sides, and lacks that small part, so it prints another value.", "with_relaxed_ions": {"method": "r²SCAN+rVV10, on 6×5 k-points with 0.15 eV of Gaussian smearing. A charged sheet over the film draws in 3×10¹² electrons per cm², and the values come from a straight line through the potential's change in the film. The ions relax in its field, at 0 K, with the film free along its normal and in shear but clamped in its plane. Constant forces cancel those that the first relaxation left.", "program": "Our DFT code (PAW, 500 eV)", "known_error": "The permittivity was a median of 4% from measurements at room temperature, on 39 crystals, but four of the five measured above 30 came out 18 to 110% too high. The inverse capacitance failed its check, and in trials on about 40 stacks a thicker film, a tighter relaxation or an electrode's finer k-mesh moved it by up to 0.8 m²/F, but for one that then fell into another structure. Along one direction, this crystal's permittivity was 37% too high in a stack and 42% in the bulk.", "warnings": ["Some of these results are doubtful; see the notes after them."], "errors_from_the_lines_bend_and_any_leak_alone": {"permittivity": 0.8, "inverse_capacitance_m2_per_F": 0.05}, "static_permittivity": 48.6, "inverse_interface_capacitance_m2_per_F": 1.5, "added_oxide_thickness_A": 0.5, "notes_on_the_results": {"warnings": ["The gate stack's results may be inaccurate because the permittivity varies by 1.7% near the middle of the film. Use a thicker film of one material.", "So high a permittivity rests on a soft mode, and is very sensitive to the lattice and the temperature."]}}, "with_frozen_ions": {"method": "r²SCAN+rVV10, on 6×5 k-points with 0.15 eV of Gaussian smearing. A charged sheet over the film draws in 3×10¹² electrons per cm², and the values come from a straight line through the potential's change in the film. The ions are frozen.", "program": "Our DFT code (PAW, 500 eV)", "known_error": "The permittivity was 5% too high on average, against 36 measured crystals. This inverse capacitance wasn't compared with measurements. A k-mesh twice as fine moved it by up to 0.3 m²/F on ten electrodes. VASP repeated it within 0.5 on five of the six stacks that had a value in both codes.", "errors_from_the_lines_bend_and_any_leak_alone": {"permittivity": 0.01, "inverse_capacitance_m2_per_F": 0.08}, "electronic_permittivity": 4.51, "inverse_interface_capacitance_m2_per_F": 0.2, "added_oxide_thickness_A": 0.1}, "bulk_crystal": {"method": "The dielectric response of the film's bulk crystal in r²SCAN+rVV10, along the film's normal, at 0 K and in a fixed cell", "program": "our DFT code", "known_error": "Against measurements, the electronic value was 5% too high on average (41 crystals). The static one was a median of 5% off (43), but up to 60% too high where a mode is soft, and over three times too high in rutile.", "pressure_at_this_lattice_GPa": -0.2, "static_permittivity": 50.1, "electronic_permittivity": 4.51}, "structure": {"about": "As relaxed above. The first 40 atoms are the film's.", "cell_in_the_plane_A": [[4.195, 0.0], [0.0, 5.932]], "symbols": "O Ba Zr O O O Ba Zr O O O Ba Zr O O O Ba Zr O O O Ba Zr O O O Ba Zr O O O Ba Zr O O O Ba Zr O O Ni Al Ni Al Ni Al Ni Al Ni Al Ni Al Ni Al Ni Al Ni Al Ni Al", "positions_A": "2.09 1.75 38.70; 0.00 2.97 37.75; 2.09 0.16 37.61; 0.00 5.72 37.74; 2.09 4.22 36.36; 2.09 1.21 35.95; 0.00 -0.04 34.66; 2.09 2.96 34.73; 0.00 2.90 34.72; 2.09 1.53 33.13; 2.09 4.48 33.31; 0.00 2.93 31.75; 2.09 -0.02 31.74; 0.00 -0.06 31.75; 2.09 4.36 30.31; 2.09 1.39 30.20; 0.00 -0.04 28.77; 2.09 2.93 28.78; 0.00 2.93 28.78; 2.09 1.49 27.25; 2.09 4.45 27.34; 0.00 2.93 25.82; 2.09 -0.03 25.81; 0.00 -0.04 25.82; 2.09 4.36 24.38; 2.09 1.40 24.28; 0.00 -0.03 22.85; 2.09 2.94 22.85; 0.00 2.92 22.86; 2.09 1.51 21.29; 2.09 4.48 21.45; 4.19 2.94 19.92; 2.09 -0.02 19.88; 0.00 -0.04 19.91; 2.09 4.23 18.59; 2.09 1.24 18.21; 4.19 -0.04 16.88; 2.09 3.00 17.01; 0.00 2.87 17.13; 2.09 4.62 15.80; 4.19 0.14 6.11; 2.09 1.63 6.00; 2.09 0.14 8.03; 4.19 1.63 7.99; 4.19 0.11 9.98; 2.09 1.63 9.97; 2.09 0.13 11.94; 4.19 1.66 11.86; 4.19 0.26 13.70; 2.09 1.60 13.92; 4.19 3.11 6.11; 2.09 4.59 6.00; 2.09 3.11 8.03; 4.19 4.59 7.99; 4.19 3.13 9.95; 2.09 4.59 9.99; 2.09 3.12 11.97; 4.19 4.56 12.00; 4.19 2.95 13.82; 2.09 4.62 14.01"}, "run_times": ["structure search with the learned potential PET-MAD and D3 (60 atoms): 208 s on 16 vCPUs (AMD EPYC).", "r²SCAN+rVV10 relaxation of the stack in our DFT code (60 atoms): 150 s on 16 vCPUs (AMD EPYC).", "r²SCAN+rVV10 gating of the stack with frozen ions in our DFT code (60 atoms): 219 s on 16 vCPUs (AMD EPYC).", "r²SCAN+rVV10 gating of the stack with relaxed ions in our DFT code (60 atoms): 2,167 s on 16 vCPUs (Intel Xeon).", "r²SCAN+rVV10 dielectric response of the bulk crystal in our DFT code (5 atoms): 16 s on 16 vCPUs (AMD EPYC)."]}